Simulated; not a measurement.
{"formula": "Mg2Zn17", "space_group": "R-3m", "property": "electric field gradients and quadrupole couplings", "method": {"name": "r²SCAN", "program": "dft", "known_error": "In our tests on 74 crystals, 83 quadrupole couplings of various elements lay typically 10% from the measured ones, and within 25% four times in five, though small ones can be far off."}, "caution": "Some of these results are doubtful; see the notes after them.", "structure": {"cell": {"a": 8.815, "c": 12.9}, "sites": [["Mg", "6c", 0, 0, 0.344], ["Zn", "6c", 0, 0, 0.1025], ["Zn", "9d", 0.5, 0, 0.5], ["Zn", "18f", 0.3053, 0, 0], ["Zn", "18h", 0.163, 0.837, 0.4868]], "relaxed_in": "r²SCAN", "starting_structure": "a calculated one from the Alexandria database"}, "values": {"sites": null}, "ground_state": {"method": "r²SCAN", "program": "dft", "energy_above_hull_meV_per_atom": 39, "magnetic_order": "none"}, "notes_on_the_results": {"notes": ["The gradients are for atoms at rest. Vzz is the tensor's principal value of largest size, in 10²¹ V/m², and η its asymmetry. C_Q is the size of eQVzz/h, for ⁶⁷Zn, which has spin 5/2 and Q = +122 mb (Stone, IAEA, INDC(NDS)-0833, 2021). A site's number counts its element's sites in the structure's order. None is given as a value, since a gradient at Zn didn't settle.", "The gradient at Zn1 didn't settle, since its Vzz of about −0.28 changes by 0.09 on a coarser mesh of k-points.", "At Zn2, Vzz = +1.30 at 77° to its shortest bond (to Zn) and η = 0.66, so ⁶⁷Zn has C_Q = 3.84 MHz and its highest NQR line at 1.08 MHz. A coarser mesh of k-points changes it by 12%.", "At Zn3, Vzz = +2.57 at right angles to c and η = 0.74, so ⁶⁷Zn has C_Q = 7.59 MHz and its highest NQR line at 2.10 MHz.", "At Zn4, Vzz = −2.10 at right angles to c and η = 0.42, so ⁶⁷Zn has C_Q = 6.19 MHz and its highest NQR line at 1.80 MHz. A coarser mesh of k-points changes it by 7%.", "Vzz at other sites: Mg +0.32.", "At another element's site that isn't called unsure, a coarser mesh of k-points may change the gradient by up to a quarter, or by 0.04 × 10²¹ V/m² where it is small."]}, "run_times": {"this_property": ["r²SCAN single point with electric field gradients, 2 runs (19 atoms): 28 s (400 k-points) and 29 s (704 k-points) on 16 vCPUs (Intel Xeon)."]}}